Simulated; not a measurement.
{"formula": "Mg2Mn3O8", "space_group": "P6_3mc", "property": "magnetic ground state among collinear orders", "method": {"name": "r²SCAN+U (U = 1.7 eV on Mn)", "program": "dft", "known_error": "On oxides and halides with a U in our tests, it told rightly whether a magnet has a net moment or is an antiferromagnet in 158 of 184, missed measured ordered moments by 0.3 μB on average, and gave an order to 10 of 11 that really have none. Its competing phases and elements may have used any of our builds. Put on one zero, their energies agreed within 0.13 meV per atom in nine of ten, but about one magnetic run in fifty ended in another state."}, "notes": ["The moments are spins alone, and a site's is that within a sphere whose radius is about 0.4 of its atom's shortest bond.", "A label such as O1 counts that element's sites, in the structure's order.", "In our tests on oxides, the gap in r²SCAN with a U missed measured ones by 0.5 eV on average, and was about as often too wide as too narrow."], "caution": "Some of these results are doubtful; see the notes after them.", "values": {"magnetic_order": "ferromagnetic", "kind_of_order_is_decided_in_this_method": true, "net_moment_μB_per_formula_unit": 9.0, "magnetisation_T": 0.79, "site_moments_μB": {"Mn": 2.61, "O1": -0.08, "O2": -0.03}, "list_of_orders": [{"order": "parallel spins", "energy_meV_per_magnetic_atom": 0}, {"order": "spins opposed in none of the Mn–Mn pairs at 2.83 Å, none at 2.92 Å and half at 4.91 Å", "energy_meV_per_magnetic_atom": 1.1}, {"order": "spins opposed in none of the Mn–Mn pairs at 2.83 Å, none at 2.92 Å and all at 4.91 Å", "energy_meV_per_magnetic_atom": 2.2}, {"order": "spins opposed in none of the Mn–Mn pairs at 2.83 Å, 2/3 at 2.92 Å and none at 4.91 Å", "energy_meV_per_magnetic_atom": 6.4}]}, "structure": {"cell": {"a": 5.751, "c": 9.254}, "sites": [["Mg", "2b", "1/3", "2/3", 0], ["Mg", "2b", "1/3", "2/3", 0.3952], ["Mn", "6c", 0.1638, 0.8362, 0.675], ["O", "2a", 0, 0, 0.0694], ["O", "2b", "1/3", "2/3", 0.7836], ["O", "6c", 0.159, 0.841, 0.277], ["O", "6c", 0.4816, 0.5184, 0.5573]], "relaxed_in": "r²SCAN+U (U = 1.7 eV on Mn)", "starting_structure": "a calculated one from the Materials Project"}, "ground_state": {"method": "r²SCAN+U", "program": "dft", "energy_above_hull_meV_per_atom": 21}, "notes_on_the_results": {"notes": ["By their coarse meshes of k-points, the list's energies can be several meV off.", "The crystal lies 21 meV per atom above another structure of this formula, one built by analogy with a form of Ca₂Pt₃O₈, in space group R-3m.", "This is the lowest state found from 14 collinear starts. The list's distances and energies, per Mn, are from rougher runs with fewer k-points, on the structure relaxed from parallel spins. With the full k-points, and relaxed only where that promised a gain, the best other state lies 1.1 meV per Mn higher. The list leaves out further states, from +6.7 up."]}}